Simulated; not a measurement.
{"film": "amorphous In–Sn–Zn oxide (In:Sn:Zn = 3:1:2)", "defect": "an oxygen vacancy", "series": "Oxygen vacancies in amorphous In–Sn–Zn oxide (In:Sn:Zn = 3:1:2), from site to site", "method": "Plane-wave PAW DFT in our DFT code, at the one k-point (¼, ¼, ¼) and at the film's own fixed lattice. r²SCAN found the structures, with the middle of a smooth cutoff at 330 eV in the searches and then at 540 eV. HSE06, DD-PBE0 and HISS are single points at those structures, at 510 eV. DD-PBE0 has 1/ε∞ = 0.251 of exact exchange, by the film's calculated ε∞, and HISS is a double range-separated hybrid. An even number of electrons was relaxed without spin, and then tested for a lower magnetic state in r²SCAN, but in the hybrids only at saddles with a narrow gap. \"HSE06, relaxed\" is no single point, but has each structure converged again in HSE06. At each charge DFT relaxed starting structures about the site, and for a full shell that stayed there a learned potential proposed more. The lowest form at the site was taken, which needn't be the lowest in the cell. Where hops were searched, it then settled, step by step, into any lower minimum that it reaches with its electrons kept, either over less than 0.2 eV or, if that minimum is no hop away, by a way no higher than its lowest hop. Values are for the settled form unless they say otherwise. A vacancy lies at that O site of the perfect film which is left over when all O are matched to those by the least movement, so it can move while trapped electrons stay on some of the same metals. An ionised one often settles at another site, and its main level then includes that move. Annealing, which wasn't done, would let an ionised one find lower sites and the glass close up further about it, and so raise its levels. Where no other start held two electrons, some moved metals or an O by 1 to 3 Å to make room for them, and how fast such a form arises is unknown. A formation energy has the Fermi level at the conduction edge, counts O from ½O₂ and H from ½H₂ at rest, and has Kumagai and Oba's correction for a charge's images. A level (q/q′) is the Fermi level at which those charges tie. Levels are counted from the same method's conduction edge in the perfect cell, with its atoms at rest, so a negative one is in the gap and a positive one in the band. That edge is at Γ, from a 2×2×2 mesh. Electrons that spread over more than a quarter of the atoms are the band's, and give no value. Atoms' shares and charges, lengths and harmonic wavenumbers are r²SCAN's. A free energy adds the ideal gas and three modes for each atom that comes or goes, and no other change in the film's vibrations or edges. To see whether the glass itself had relaxed, each full shell's form was undone, with any missing O put back in the best of up to 25 holes. A form one hop away wasn't, and may include such a gain. It's the end of one of the lowest few hops, and others may end lower. A metal counts as bonded to O and to H within 2.65 and 2.45 Å for In, 2.6 and 2.35 Å for Sn and 2.5 and 2.25 Å for Zn. A bond to O is broken or made if it passes that by 0.15 Å on both sides. Coordinates are in Å from the O, the vacant site, the H or the middle of two H.", "film's_making": "The film is modelled by 6 cubic and periodic cells of 145 atoms, with no surface and no hydrogen of their own. They're fully oxidised (In at +3, Sn at +4, Zn at +2), so no cation dopes them, and they have no carriers. A learned potential cooled each from a melt, at 30 K/ps from 1,900 to 700 K, at no pressure. Its cations began mixed at random, and cells so small can't show whether they would separate. r²SCAN relaxed the cells to zero pressure, though a cube keeps a shear stress, mostly of 1 to 2 GPa, and aged them: it put a vacancy (neutral, and +2) or a proton at each O, or a hydride beside each metal atom, relaxed, undid that and relaxed again, and kept forms that were over 0.04 eV lower with no O–O or metal–metal bond. A wider search can still find lower ones. A sputtered or ALD film isn't made so, and its structure may differ.", "known_errors": "A random sample of defects was repeated, across some tens of amorphous oxides of In or Sn with various other cations. At the same structures, 34 r²SCAN levels differed in VASP by 0.03 eV, and 70 formation energies by 0.05 (root mean squares; 2 and 4% of the gap). From each method's conduction edge, 136 levels lay on average 0.53 eV higher in r²SCAN than in the RPA with G₀W₀'s edge, and 0.38 higher in HSE06 (20 and 14% of G₀W₀'s gap). DD-PBE0's and HISS's differed from the RPA's by 2 and 4% of it (root mean squares), though their gaps are 19 and 23% wider. None of those was a one-electron level, or that of a hydroxyl's own search. The following tests are of the same methods in amorphous In–Ga–Zn oxides, and not in this film. At 34 sites r²SCAN's search was repeated with twice the effort and another seed. Of their 60 forms, 49 kept their energy within 0.05 eV. Seven came out lower, by up to 0.4 eV (about 30% of r²SCAN's gap), and four higher, by up to 0.75. Forms in five compositions were relaxed again in cells eight times as large, in r²SCAN at the lower cutoff and with no new search. Some bare vacancies then gave their electrons to the band, and fell by 0.4 to 1.5 eV (30% of r²SCAN's gap or more), so the small cell can hold forms that a film wouldn't. They were all three neutral ones whose filled level lay within 0.3 eV of the conduction edge, three of 13 from there to 0.7, and seven of nine at +1 within 0.6, but none of 13 deeper forms. With electrons kept at the defect, 39 levels moved by 0.05 eV (root mean square; 4% of that gap), and 81 formation energies by 0.06, but 20 others, in which more than five atoms move over 0.5 Å, by 0.18 (15%). Where the ionised vacancy barely stays at its site, how far it settles depends on the search. ", "lab_check": "Nothing that this method gives for defects in this film has been checked against measurements. Against six measured amorphous oxides with Sn or Mg, HSE06's gaps were on average 31% too narrow, and HISS's and DD-PBE0's 12 and 15% off (root mean squares). What follows is of the same method in oxides of In, Ga and Zn alone. We found no measured thermodynamic level or formation energy of this defect in an amorphous film, so those and their trends with composition are unchecked. In crystalline ZnO, each method makes the vacancy deep, with no stable +1 charge, as is observed. Its filled level's depth there was 32% (1.0 eV) less than its absorption peak's energy in HSE06, which misses our bar of 0.8 eV, and 9 to 11% less in DD-PBE0 and HISS. With no bar set, 53 neutral vacancies' filled levels in amorphous InGaZnO₄ were compared with the mean optical depths of states in two sorts of transistor, which were put down to vacancies only by comparison with DFT. On average HSE06's were 17 and 31% too shallow, DD-PBE0's 36 and 13% too deep, and HISS's within 15%. HSE06's gap of amorphous InGaZnO₄ is 21% under measured ones, and DD-PBE0's and HISS's are 8 to 9% over.", "cell": {"atoms": "In30 Sn10 Zn20 O85", "side_Å": 12.29, "film's_density_g/cm³": 6.55}, "site": "cell 5, site 111 (In2Sn), an O that was chosen at random, apart from its cell's others, but its defect then led to a lower form of the cell, in which it needn't be a typical one", "that_O_in_the_perfect_film": {"its_metals_(and_how_many_O_each_has)": "Sn at 2.02 Å (6 O), In at 2.14 Å (6 O), In at 2.26 Å (6 O)", "Bader_charge_e": -1.29, "electron's_potential_energy_over_the_mean_at_O_eV": 0.34, "atoms_within_3.5_Å_xyz": "O 0.00 0.00 0.00; Sn -1.07 0.46 -1.66; In 1.91 0.95 0.08; In -1.72 -0.42 1.40; O 2.31 -0.85 1.15; O -1.24 2.31 -0.78; O -2.85 0.32 -0.42; Zn -0.62 -2.66 -1.02; Zn 0.91 -1.70 2.23; O -1.27 -2.56 0.82; O -1.58 -1.43 -2.15; O -1.26 1.49 2.37; O 0.65 0.30 -3.01; O 1.43 -2.23 -1.61; O 1.27 2.68 1.23; O 2.98 0.40 -1.69; O -0.73 -1.36 3.09; Zn 2.41 -2.49 0.17; In -0.92 3.17 1.12"}, "cell's_gap_eV": {"r²SCAN": 0.85, "HSE06": 1.88, "DD-PBE0": 2.58, "HISS": 2.78, "HSE06, relaxed": 2.0}, "calculated_static_permittivity_in_the_correction": 14.7, "charges": [{"charge": "+2", "starting_structures": "30, of which 5 went to another place or bonding", "film's_change": {"furthest_move": "O by 1.35 Å", "move_over_0.5_Å": "4 O, 2 Zn, 1 Sn and 1 In", "bonds_broken": "3 In–O and 2 Zn–O", "bonds_made": "2 In–O, 1 Sn–O and 3 Zn–O"}, "atoms_within_3.5_Å_xyz": "O -0.30 1.44 -0.70; In 1.85 1.16 -0.07; O 1.92 -0.64 1.11; Sn -1.19 0.13 -2.07; O -2.41 -0.21 -0.46; In -1.88 -0.57 1.59; O -1.23 1.32 2.36; Zn 0.81 -1.61 2.41; O 1.50 -2.11 -1.60; O -1.28 -2.69 0.91; In -0.93 2.92 1.06; O 0.62 0.25 -3.18; O 1.25 2.74 1.25; Zn 2.28 -2.35 0.19; O -1.19 -1.86 -2.57; Zn -1.21 -3.06 -1.07; O 2.95 0.48 -1.76", "formation_energy_eV": {"r²SCAN": 1.59, "HSE06": 1.68, "DD-PBE0": 2.32, "HISS": 2.81, "HSE06, relaxed": 1.73}, "of_which_the_images'_correction_in_r²SCAN_eV": 0.42}, {"charge": "+1", "starting_structures": "5, of which 5 gave electrons to the conduction band", "no_form": "r²SCAN found none here, and the hybrids weren't tried."}, {"charge": "0", "starting_structures": "40, of which 12 gave electrons to the conduction band", "trapped_electrons": {"of_the_highest_filled_level": "Sn with 3 O has 24% (and gains 0.98 e), In with 5 O has 6% (and gains 0.16 e)", "closest_of_those_metals": "Sn–In at 2.95 Å, against 3.48 in the perfect film"}, "film's_change": {"furthest_move": "Sn by 0.95 Å", "move_over_0.5_Å": "1 Sn, 1 Zn and 2 O", "bonds_broken": "1 In–O, 2 Sn–O and 1 Zn–O", "bonds_made": "1 In–O and 2 Zn–O"}, "atoms_within_3.5_Å_xyz": "Sn -0.32 0.05 -1.23; In 2.16 1.07 0.00; O -1.29 1.90 -0.82; O 2.15 -0.75 1.14; In -2.02 -0.55 1.71; O -1.56 -1.35 -1.91; Zn 0.86 -1.61 2.33; O 1.45 -2.05 -1.65; O -1.25 1.35 2.39; O -1.37 -2.57 0.94; O 1.25 2.63 1.23; O 0.70 0.30 -3.07; O -3.27 0.13 0.10; In -0.94 2.97 1.06; Zn 2.32 -2.42 0.17; Zn -1.28 -3.05 -1.02", "trapped_electrons'_Kohn–Sham_level_eV": {"r²SCAN": -0.67, "HSE06": -1.28, "DD-PBE0": -1.95, "HISS": -1.88, "HSE06, relaxed": -1.28}, "formation_energy_eV": {"r²SCAN": 3.29, "HSE06": 3.06, "DD-PBE0": 3.08, "HISS": 3.53, "HSE06, relaxed": 3.07}}], "level_(+2/0)_from_the_conduction_edge_eV": {"r²SCAN": 0.85, "HSE06": 0.69, "DD-PBE0": 0.38, "HISS": 0.36, "HSE06, relaxed": 0.67}, "stable_charge_at_the_conduction_edge,_before_any_hop": {"r²SCAN": "+2", "HSE06": "+2", "DD-PBE0": "+2", "HISS": "+2", "HSE06, relaxed": "+2"}, "those_methods_agree_on_it": true, "notes": ["Adding this defect and undoing it lowered the cell by 0.15 eV in r²SCAN, so the search began again from the lower cell, in which the chosen O may have moved, and all values are counted from that.", "At charge 0, r²SCAN's search found a way under 0.2 eV high on which it gives electrons to the conduction band."], "note_on_the_runs": "A run of rough relaxations has up to four, with the time of all and the steps of the longest.", "run_times": ["rough r²SCAN relaxations of a search, in our DFT code, 90 runs (144 to 145 atoms): 67 to 2,732 s each on 4 vCPUs (AMD EPYC, Intel Xeon).", "relaxations with a learned potential, and not DFT, 4 runs (144 atoms): 5 to 8 s each on one shared H100.", "r²SCAN relaxation and single point, in our DFT code, 6 runs (144 to 145 atoms): 140 to 540 s each on 8 vCPUs (AMD EPYC, Intel Xeon).", "single points in HSE06, DD-PBE0, HISS, with the search for lower states, in our DFT code, 3 runs (144 to 145 atoms): 35 to 77 s each on one H100.", "HSE06 relaxation and single point, in our DFT code, 3 runs (144 to 145 atoms): 28 to 36 s each on one H100.", "the molecule O₂ in each method, in our DFT code (2 atoms): 559 s on 8 vCPUs (Intel Xeon).", "r²SCAN force constants by finite differences, in our DFT code (145 atoms): 446 s on 8 vCPUs (Intel Xeon).", "single points in r²SCAN, HSE06, DD-PBE0, HISS, with the search for lower states, in our DFT code (145 atoms): 94 s on one H100.", "single points in HSE06, with the search for lower states, in our DFT code (145 atoms): 50 s on one H100."]}